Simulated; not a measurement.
{"formula": "SrV10O15", "space_group": "Cmce", "property": "Bader charges", "method": {"name": "r²SCAN+U (U = 1 eV on V), with Bader's analysis of the density", "program": "our DFT code", "known_error": "In our tests on over 100 crystals, our DFT code's and VASP's mean charges of an element differed by 0.01 e in the median, and by about 0.3 e at most, in perchlorates, where our DFT code's match a calculation with all the electrons."}, "notes": ["Sites are numbered by element in the order of the structure's list, and are given only where an element's atoms differ by 0.05 e or more.", "A Bader charge is not an oxidation state: in a salt it's usually smaller, and in an alloy it also counts how the atoms share the space.", "Our own script averages the atoms' charges, and gives any maximum of the density on a bond between two like atoms of a non-metal or metalloid to those atoms.", "The remaining notes are on the crystal's structure and ground state.", "In our tests on oxides, the gap in r²SCAN with a U missed measured ones by 0.5 eV on average, and was about as often too wide as too narrow.", "r²SCAN+U can choose the wrong magnetic order, or give one to a crystal that really has none."], "caution": "The crystal's structure or ground state is in some doubt; see the notes after the results.", "structure": {"cell": {"a": 11.558, "b": 10.16, "c": 9.466}, "sites": [["Sr", "4a", 0, 0, 0], ["V", "8f", 0, 0.1785, 0.3692], ["V", "16g", 0.1246, 0.0853, 0.6431], ["V", "16g", 0.2444, 0.1661, 0.118], ["O", "4b", 0.5, 0, 0], ["O", "8d", 0.2587, 0, 0], ["O", "8e", 0.25, 0.3226, 0.25], ["O", "8f", 0, 0.1523, 0.7608], ["O", "16g", 0.122, 0.2612, 0.0047], ["O", "16g", 0.1252, 0.0875, 0.2561]], "relaxed_in": "r²SCAN+U (U = 1 eV on V)", "starting_structure": "a measured one from the Crystallography Open Database"}, "values": {"mean_charges_e": {"Sr": 1.71, "V": 1.84, "O": -1.34}, "charges_of_unlike_sites_e": {"V1": 1.92, "V2": 1.9, "V3": 1.73, "O1": -1.4, "O2": -1.37, "O3": -1.31, "O4": -1.29, "O5": -1.35, "O6": -1.34}, "mean_basin_volumes_Å3": {"Sr": 18.1, "V": 8.0, "O": 12.0}}, "ground_state": {"method": "r²SCAN+U", "program": "our DFT code", "energy_above_hull_meV_per_atom": 0, "magnetic_order": "antiferromagnetic", "kind_of_order_is_decided_in_this_method": false}, "notes_on_the_results": {"notes": ["The remaining notes are on the crystal's structure and ground state.", "The magnetic order is undecided, since the lowest states are too close to rank with confidence.", "In its magnetic order, a distortion strains the crystal by up to 0.3% and shifts atoms by up to 0.01 Å, which is averaged out in the structure that is given."]}, "run_times": {"this_property": ["Our DFT code, r²SCAN+U single point with Bader charges (52 atoms, 72 k-points, spin-polarised): 3.2 min on 16 vCPUs (AMD EPYC)."]}}